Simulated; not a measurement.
{"formula": "TiNbZn6", "space_group": "P4/mmm", "property": "magnetic ground state among collinear orders", "method": {"name": "r²SCAN", "program": "dft", "known_error": "On metals with no moment on V to Ni or in an f shell in our tests, it told rightly whether a magnet has a net moment or is an antiferromagnet in 4 of 7, gave moments to 7 of 18 that have no magnetic order, and made weak magnets' moments several times too large. Its competing phases and elements may have used any of our builds. Put on one zero, their energies agreed within 0.13 meV per atom in nine of ten, but about one magnetic run in fifty ended in another state."}, "notes": ["The moments are spins alone, and a site's is that within a sphere whose radius is about 0.4 of its atom's shortest bond.", "r²SCAN can give a metal moments that are too large, or that the real one lacks, and can choose the wrong order."], "caution": "Some of these results are doubtful; see the notes after them.", "structure": {"cell": {"a": 3.899, "c": 7.763}, "sites": [["Ti", "1a", 0, 0, 0], ["Nb", "1b", 0, 0, 0.5], ["Zn", "1c", 0.5, 0.5, 0], ["Zn", "1d", 0.5, 0.5, 0.5], ["Zn", "4i", 0, 0.5, 0.249]], "relaxed_in": "r²SCAN", "starting_structure": "a calculated one from the Alexandria database"}, "values": {"magnetic_order": "antiferromagnetic", "kind_of_order_is_decided_in_this_method": true, "net_moment_μB_per_formula_unit": 0.0, "site_moments_μB": {"Ti": [0.62, -0.62]}, "list_of_orders": [{"order": "the ground state's order (spins opposed in all of the Ti–Ti pairs at 3.90 Å and all at 7.76 Å)", "energy_meV_per_magnetic_atom": -11.2}, {"order": "spins opposed in all of the Ti–Ti pairs at 3.90 Å and none at 7.76 Å (0.5 μB on Ti)", "energy_meV_per_magnetic_atom": -8.4}, {"order": "spins opposed in none of the Ti–Ti pairs at 3.90 Å and all at 7.76 Å (0.2 μB on Ti)", "energy_meV_per_magnetic_atom": -2.9}, {"order": "parallel spins (0.3 μB on Ti)", "energy_meV_per_magnetic_atom": 0}]}, "ground_state": {"method": "r²SCAN", "program": "dft", "energy_above_hull_meV_per_atom": 3}, "notes_on_the_results": {"notes": ["By their coarse meshes of k-points, the list's energies can be several meV off.", "Spins are opposed in all of the Ti–Ti pairs at 3.90 Å and in none at 5.51 Å. The spins form alternating (111) layers, 2.6 Å apart.", "This is the lowest state found from seven collinear starts. The list's distances and energies, per Ti, are from rougher runs with fewer k-points, on the structure relaxed from parallel spins. With the two compared states relaxed and with the full k-points, this state lies 14.8 meV per Ti below parallel spins. The list leaves out the state without moments, which lies at +10.7."]}}